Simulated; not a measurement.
{"formula": "MgCdIn2Cl6", "space_group": "P4mm", "property": "band gap", "method": {"name": "HSE06, without phonons or spin–orbit coupling, but for the values that name the coupling", "program": "dft", "known_error": "In our tests on 31 oxides and halides of Zn, Cd, Ga, In, Ge, Sn or Sb, HSE06's gap was nearly always narrower than the measured one, by 0.55 eV on average."}, "caution": "The crystal's structure or ground state is in some doubt; see the notes after the results.", "structure": {"cell": {"a": 7.143, "c": 5.076}, "sites": [["Mg", "1a", 0, 0, 0], ["Cd", "1b", 0.5, 0.5, 0.0028], ["In", "2c", 0.5, 0, 0.5641], ["Cl", "1a", 0, 0, 0.4874], ["Cl", "1b", 0.5, 0.5, 0.496], ["Cl", "4d", 0.2434, 0.2434, 0.9727]], "relaxed_in": "r²SCAN+rVV10", "starting_structure": "a calculated one from the Alexandria database"}, "values": {"band_gap_eV": 3.44, "gap_type": "indirect", "valence_top_at": "M", "conduction_bottom_at": "Γ", "least_direct_gap_eV": 3.71, "least_direct_gap_at": "Γ", "band_gap_with_spin_orbit_eV": 3.43}, "ground_state": {"method": "r²SCAN+rVV10", "program": "dft", "energy_above_hull_meV_per_atom": 44, "band_gap_eV": 2.92, "magnetic_order": "none"}, "notes_on_the_results": {"notes": ["The gap with spin–orbit coupling is HSE06's, less the 0.01 eV that the coupling takes from the gap in r²SCAN on this structure.", "The remaining notes are on the crystal's structure and ground state.", "The crystal's relaxation moved far from the starting structure."]}, "run_times": {"this_property": ["HSE06 single point with band energies (10 atoms, 54 k-points, bands at 4 k-points): 21 s on 16 vCPUs (Intel Xeon).", "r²SCAN single point, 2 runs (10 atoms): 11 s (48 k-points) and 21 s (144 k-points) on 4 vCPUs (Intel Xeon).", "r²SCAN single point with band energies, 2 runs (10 atoms, 48 k-points): 11 s (bands at 15 k-points) and 26 s (bands at 48 k-points) on 4 vCPUs (Intel Xeon).", "r²SCAN+SOC single point with band energies (10 atoms, 48 k-points, with a search for the band edges over many further k-points): 37 s on 16 vCPUs (Intel Xeon).", "Together these used 20 vCPU-minutes.", "Of these, the runs added for a study of the band edges with spin–orbit coupling (methods run: r²SCAN, r²SCAN+SOC) used 14 vCPU-minutes.", "A calculation may also rest on runs that weren't added for it."]}}